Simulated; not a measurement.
{"formula": "Y5Sc4Ga4", "space_group": "I4/m", "property": "magnetic ordering temperature, exchange couplings and magnons", "method": {"name": "r²SCAN linear response, with a classical Monte Carlo", "program": "The DFT code and UppASD 6.0.2"}, "notes": ["The spins are turned slightly, with all the electrons free to relax, and the energy is mapped on E = −Σ J e·e over pairs of unit vectors, so a positive J favours parallel spins.", "The response is on a k-mesh of 375 points, with 142 empty bands and a smearing of 0.1 eV.", "The model leaves out anisotropy, which can hold a collinear order against a small gain.", "The Curie–Weiss temperature is much rougher than an ordering temperature, and can have the wrong sign where couplings compete.", "A coupling's neighbours are the number of such pairs that an atom of its first site has, on average.", "An element's sites are numbered as they come in the structure."], "caution": "Some of these results are doubtful; see the notes after them.", "structure": {"cell": {"a": 11.898, "c": 4.518}, "sites": [["Y", "2a", 0, 0, 0], ["Y", "8h", 0.3041, 0.3793, 0], ["Sc", "8h", 0.1035, 0.5852, 0], ["Ga", "8h", 0.0716, 0.248, 0]], "relaxed_in": "r²SCAN", "starting_structure": "a calculated one from the Alexandria database"}, "values": {"curie_temperature_K": null, "mean_field_temperature_K": null, "curie_weiss_temperature_K": 3.5, "model_keeps_the_order": false, "magnon_bandwidth_meV": null, "mean_spins_with_what_they_induce_μB": {"Y2": 0.08, "Sc": 0.12}, "chief_couplings": [{"pair": "Sc–Sc", "distance_Å": 3.19, "neighbours": 1, "spins": "parallel", "J_meV": 0.79}, {"pair": "Sc–Sc", "distance_Å": 3.19, "neighbours": 4, "spins": "parallel", "J_meV": 0.43}, {"pair": "Y2–Sc", "distance_Å": 3.42, "neighbours": 1, "spins": "opposed", "J_meV": 0.31}, {"pair": "Y2–Sc", "distance_Å": 3.45, "neighbours": 2, "spins": "opposed", "J_meV": 0.38}, {"pair": "Y2–Sc", "distance_Å": 3.53, "neighbours": 1, "spins": "opposed", "J_meV": 0.27}, {"pair": "Y2–Sc", "distance_Å": 5.8, "neighbours": 2, "spins": "opposed", "J_meV": -0.21}, {"pair": "Y2–Y2", "distance_Å": 3.87, "neighbours": 2, "spins": "parallel", "J_meV": 0.05}, {"pair": "Y2–Y2", "distance_Å": 4.03, "neighbours": 2, "spins": "parallel", "J_meV": 0.61}, {"pair": "Y2–Y2", "distance_Å": 5.48, "neighbours": 1, "spins": "parallel", "J_meV": -0.48}]}, "ground_state": {"method": "r²SCAN", "program": "dft", "energy_above_hull_meV_per_atom": 49, "magnetic_order": "ferrimagnetic", "kind_of_order_is_decided_in_this_method": false}, "notes_on_the_results": {"notes": ["No d or f shell in it has a moment of over 0.25 μB, so the model takes the atoms with the largest moments for its spins. Such moments needn't act as rigid spins, so its temperatures may be far off.", "In this calculation it is a metal.", "All of one atom's couplings add up to: Y2 +1.74, Sc +2.49 meV. In such a sum each counts as positive where it favours this order. The model fades them out between 7 and 14 Å, and each sum is of the faded ones, though the chief couplings are given whole. Couplings that aren't listed change these sums markedly. In the model, parallel spins lie 0.72 meV per spin above this order, with the structure held.", "Cooled in UppASD, the model ends in a spiral or canted state, 0.57 meV per spin below this order. That gain is 35.2% of the cooled state's energy. In that state the Sc–Sc pairs at 3.19 Å that are parallel in this order have a mean cosine of −0.06, and the Y2–Sc pairs at 3.45 Å that are opposed in this order have a mean cosine of +0.86.", "In a classical Monte Carlo (UppASD) the cooled state orders at 10 K, against 14 K in mean field. Since that state isn't the collinear order that was calculated, neither of its temperatures is given as a value. Couplings from small turns may not hold so far from the calculated order, so they suggest only that turning some spins would lower it. Moments this small change their size as they turn, which the model leaves out, so the temperatures may be wrong by a factor of two or more. In a ferrimagnet the Curie–Weiss temperature describes only the susceptibility far above the transition, and says little about the transition itself.", "The remaining notes are on the crystal's structure and ground state.", "The magnetic order is undecided, since the lowest states are too close to rank with confidence. DFT often gives a metal weak moments that the real one lacks, so this one's may not be real."]}, "run_times": {"this_property": ["r²SCAN single point (13 atoms, 48 k-points, spin-polarised, light settings): 24 s on 4 vCPUs (AMD EPYC).", "r²SCAN single point with exchange couplings (13 atoms, 375 k-points, spin-polarised): 1.7 h on 16 vCPUs (AMD EPYC).", "UppASD, classical Heisenberg Monte Carlo temperature scan with the model's ground state (8 spins and 1,132 couplings per cell, supercells of some thousands of spins): 41 s on 16 vCPUs (Intel Xeon).", "Together these used 28 vCPU-hours."]}}